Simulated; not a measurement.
{"formula": "Nb4CuP", "space_group": "P4/mcc", "property": "relaxed structure and formation energy", "method": {"name": "r²SCAN", "program": "dft", "known_error": "On alloys and other crystals with few anions or none in our tests, it missed measured formation enthalpies by 0.05 eV per atom and volumes by 1.5% on average. Its competing phases and elements may have used any of our builds. Put on one zero, their energies agreed within 0.13 meV per atom in nine of ten, but about one magnetic run in fifty ended in another state."}, "notes": ["A learned potential took the relaxation's first steps, and DFT finished it. No distortion of lower symmetry was looked for, except any that an order of spins or orbitals brings, so the crystal may be unstable against one.", "The hull is built from a list of measured and predicted phases of these elements, in the same method. Most of those were relaxed by a learned potential and then loosely by DFT, which in a few left the potential's cell as it was.", "In our tests the cohesive energies of 22 transition metals missed by 0.4 eV per atom on average, and a compound carries its elements' errors in proportion.", "The states at the Fermi level are averaged over about 0.1 eV.", "The formation energy is relative to bcc Nb, fcc Cu and black P (measured enthalpies usually start from red P or else from white P, which lies higher).", "Our list of phases has no other structure of this formula, so none was compared."], "values": {"formation_energy_eV_per_atom": -0.396, "energy_above_hull_meV_per_atom": 94, "cohesive_energy_eV_per_atom": 5.9, "band_gap_eV": 0.0, "states_at_fermi_level_per_eV_per_atom": 0.81, "unenhanced_sommerfeld_coefficient_mJ_per_K2_per_mol_of_atoms": 1.92, "density_g_per_cm3": 8.15, "volume_Å3_per_atom": 15.84, "magnetic_order": "none", "dimensions_of_bonding": 3, "is_polar": false, "nearest_neighbours_Å": {"Cu–Cu": 2.54, "P–P": 2.54, "Nb–P": 2.59}, "neighbours": {"Nb": "2 P at 2.59 Å, 2 Cu at 2.66 Å and 11 Nb at 2.78 to 3.30 Å", "Cu": "2 Cu at 2.54 Å and 8 Nb at 2.66 Å", "P": "2 P at 2.54 Å and 8 Nb at 2.59 Å"}, "lowest_mixture_of_other_formulas": [{"formula": "Nb3P", "space_group": "P4_2/n", "share_of_atoms": 0.667, "formation_energy_eV_per_atom": -0.727, "structure_is_from": "the Materials Project"}, {"formula": "NbCu2", "space_group": "P6/mmm", "share_of_atoms": 0.25, "formation_energy_eV_per_atom": -0.02, "structure_is_by_analogy": true}, {"formula": "Nb", "share_of_atoms": 0.083}], "energy_above_that_mixture_meV_per_atom": 94}, "structure": {"cell": {"a": 6.113, "c": 5.085}, "sites": [["Nb", "8m", 0.1654, 0.3445, 0], ["Cu", "2a", 0, 0, 0.25], ["P", "2c", 0.5, 0.5, 0.25]], "relaxed_in": "r²SCAN", "before_relaxation": {"source": "a calculated one from the Alexandria database", "space_group": "P4/mcc", "cell": {"a": 6.148, "c": 5.118}, "sites": [["Nb", "8m", 0.1659, 0.3454, 0], ["Cu", "2a", 0, 0, 0.25], ["P", "2c", 0.5, 0.5, 0.25]]}}, "notes_on_the_results": {"notes": ["No lower state came from starting with parallel or opposed spins."]}, "run_times": {"relaxation_and_ground_state": ["The learned potential PET-MAD, first guess at the structure, which DFT may not use (12 atoms): 11 s on 4 vCPUs (AMD EPYC).", "r²SCAN single point, 10 runs (12 atoms): from 12 s (160 k-points, light settings) to 44 s (160 k-points, spin-polarised, light settings) on 4 vCPUs (Intel Xeon), summing to 4.6 min.", "r²SCAN single point, 2 runs (24 atoms, 80 k-points, spin-polarised, light settings): 14 s each on 16 vCPUs (Intel Xeon).", "r²SCAN relaxation (12 atoms, 180 k-points, 5 steps): 13 s on 16 vCPUs (Intel Xeon).", "r²SCAN single point with band energies (12 atoms, 250 k-points, bands at 138 k-points): 15 s on 16 vCPUs (Intel Xeon).", "Together these used 34 vCPU-minutes."]}}